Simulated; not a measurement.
{"formula": "C10H9N3O2", "space_group": "P2_1", "property": "effective masses", "method": {"name": "r²SCAN+rVV10 without spin–orbit coupling or phonons, as the bare bands' conductivity masses, averaged over each edge's carriers at 300 K", "program": "The DFT code and BoltzTraP2 26.3.1"}, "notes": ["A carrier's mass is the harmonic mean over directions.", "The distance to the next band is the least at one k-point, among the states within 0.1 eV of the edge.", "A density-of-states mass gives the effective density of states at 300 K, and can lie under the conductivity mass where a band isn't parabolic.", "Values are capped at 50 mₑ. A heavier mass is only rough, and the interpolation's noise can make it far too light.", "Coordinates of k are in the reciprocal axes of the conventional cell.", "The remaining notes are on the crystal's structure and ground state.", "In a crystal of molecules, the gap in r²SCAN+rVV10 was typically 35 to 45% narrower than by G₀W₀ in our tests."], "values": {"electron_mass_mₑ": 6.1, "electron_masses_by_direction_mₑ": {"at 3° from the normal to the ab plane": 4.8, "along b": 5.2, "at 3° from a": 11}, "electron_density_of_states_mass_mₑ": 4.6, "effective_density_of_conduction_states_at_300_K_per_cm3": 2.5e+20, "conduction_bottom_at": "zone-boundary point k = (0, 0, 0.5)", "distance_to_the_next_conduction_band_eV": 0.0, "hole_mass_mₑ": 4.6, "hole_masses_by_direction_mₑ": {"along a": 1.8, "normal to the ab plane": 11, "along b": "over 50"}, "hole_density_of_states_mass_mₑ": 12, "effective_density_of_valence_states_at_300_K_per_cm3": 1e+21, "valence_top_at": "zone-boundary point k = (0, 0, 0.5)", "distance_to_the_next_valence_band_eV": 0.0}, "structure": {"cell": {"a": 4.134, "b": 18.96, "c": 5.732, "beta": 95.37}, "sites": [["C", "2a", -0.0317, 0.0015, 0.4916], ["C", "2a", 0.0993, 0.3229, 0.7328], ["C", "2a", 0.0598, 0.1128, 0.1873], ["C", "2a", 0.1333, 0.5558, 0.8882], ["C", "2a", 0.0978, 0.8117, 0.942], ["C", "2a", 0.1801, 0.5, 0.7372], ["C", "2a", 0.1623, 0.0582, 0.5669], ["C", "2a", 0.2089, 0.1142, 0.4156], ["C", "2a", 0.3895, 0.4381, 0.818], ["C", "2a", 0.4133, 0.1757, 0.4938], ["H", "2a", 0.0702, 0.4587, 0.388], ["H", "2a", 0.0982, 0.1564, 0.0707], ["H", "2a", 0.1738, 0.3152, 0.5587], ["H", "2a", 0.2503, 0.5555, 0.0654], ["H", "2a", 0.2319, 0.7901, 0.8055], ["H", "2a", 0.274, 0.0602, 0.7451], ["H", "2a", 0.305, 0.7131, 0.2481], ["H", "2a", 0.548, 0.4506, 0.9751], ["H", "2a", 0.5399, 0.4216, 0.681], ["O", "2a", 0.4428, 0.6693, 0.2917], ["O", "2a", 0.4416, 0.2277, 0.3703], ["N", "2a", 0.0718, 0.3708, 0.0816], ["N", "2a", 0.0887, 0.7805, 0.1544], ["N", "2a", 0.1972, 0.3768, 0.8723]], "relaxed_in": "r²SCAN+rVV10", "starting_structure": "a measured one from the Crystallography Open Database"}, "ground_state": {"method": "r²SCAN+rVV10", "program": "dft", "energy_above_hull_meV_per_atom": 220, "magnetic_order": "none"}, "notes_on_the_results": {"notes": ["Holes, whose edge lies at the zone-boundary point k = (0, 0, 0.5): 1.81 mₑ along a, 11.0 normal to the ab plane and 60 along b, with a harmonic mean of 4.55. Their density-of-states mass, with all bands and valleys, is 11.7 mₑ. Two bands meet at the edge, to within 5 meV.", "The remaining notes are on the crystal's structure and ground state.", "Its volume ends 6% smaller than in the measured structure from which it began. The calculation leaves out thermal and zero-point expansion."], "on_the_method": {"known_error": "We have no test on crystals of molecules or on bands as narrow as its electrons' and holes', whose masses depend strongly on the functional, and whose real carriers often hop as small polarons."}}, "run_times": {"this_property": ["r²SCAN+rVV10 single point with band energies, 5 runs (48 atoms, 20 k-points): from 27 s (bands at 51 k-points) to 2.9 min (bands at 320 k-points) on 16 vCPUs (Intel Xeon), summing to 5.9 min.", "BoltzTraP2, band interpolation and Boltzmann transport (48 atoms, 8 bands, 350 irreducible k-points): 4 s on 4 vCPUs (Intel Xeon).", "Together these used 95 vCPU-minutes."]}}